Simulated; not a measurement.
{"property": "XPS core-level shifts at a defect", "host": "β-Ga₂O₃", "formula": "Ga2O3", "space_group": "C2/m", "defect": "Ca on a site of Ga next to In on a site of Ga", "symbol": "Ca_Ga–In_Ga(-1)", "charge": -1, "series": ["Core-level shifts of Ca in β-Ga₂O₃", "Core-level shifts of In in β-Ga₂O₃", "Core-level shifts of the host's atoms around a guest on a site of Ga next to In on a site of Ga in β-Ga₂O₃"], "method": "Every value is calculated by DFT, and not measured, in the plane-wave PAW program VASP 6.6.1. The cell has 170 sites, on a lattice from r²SCAN in our DFT code, with one mean-value k-point, a cutoff of 410 eV, a finer grid for the density than usual and the PAW files Ca_sv, Ga_d_GW, In_d and O. The start is the lowest state of this charge in an earlier search of many sites, shapes and spins, in r²SCAN and HSE06. Its relaxation is in the meta-GGA r²SCAN, as a closed shell. That state's bonds, charges and core levels are used to choose at most three atoms, within 5.5 Å of the defect. On that structure, r²SCAN, the screened hybrid HSE06 and the GGA PBEsol give each one's binding energy as the difference of two total energies (ΔSCF), without and with a whole core hole. Its electron leaves the cell, the valence electrons relax, and the atoms and the other core electrons are held. The hole has no spin, and there is no spin–orbit coupling. Such an energy holds a constant of the PAW file, so only its shift is given, from a reference in the same supercell. Our own code aligns each cell with the perfect one by its far atoms' core levels, and takes out the potential of a charged defect's images, as Kumagai and Oba's point charges (Phys. Rev. B 89, 195205) in the crystal's calculated static permittivity. Bader charges are from critic2, with the smooth valence density summed in the whole density's basins, so they can differ from all-electron ones. The warm-ups start from neutral atoms' density, which in a charged cell draws a harmless warning from VASP's mixer (BRMIX).", "definitions": "A positive shift is to a higher binding energy. It's that between two peaks of one sample, with one Fermi level, in the limit of few defects. A defect that moves the Fermi level also moves all the peaks together, which isn't counted. A charged defect's own potential is counted, with no screening by free carriers or by a nearby defect of the other sign. The initial-state part is from the Kohn–Sham core level in the ground state, and the screening part is the rest, which is negative where the electrons screen the hole better than at the reference. The final state is the one that an SCF with a closed shell reached, and there are no satellites, widths or intensities. Few atoms lie beside a dilute defect, so a shift doesn't show that its peak could be seen. A small v is a vacancy.", "lab_check": "This method missed its lab check, whose mark was a mean miss of 25%. On 36 shifts of a host's atom with one or two known bonds changed, r²SCAN's mean miss was 0.63 eV, or 56% of the measured shifts' mean size (59% in HSE06 and 52% in PBEsol). Of the 34 that were measured at 0.3 eV or more, it gave 33 the right sign and 1 almost no shift, but it gave the smaller shift of Si–H in silicon the wrong sign. All are lines of O, C, Si, Ge or As, so no metal's line was checked, and none was measured at a lone defect in a bulk crystal. They are of the same bond at a surface, at an interface or in a film, where its strain, screening and charge differ. Our shift was too large in 13 of the 14 where our defect was charged (mostly O–H), and too small in 15 of the 22 where it was neutral. On 6 shifts between two forms of a guest, mostly in heavily doped or implanted samples, r²SCAN's mean miss was 2.55 eV (89%), with every sign right. Most of that miss is from two shifts in SiO₂ between forms of opposite charge, which it made about 2.5 times too large.", "known_error": "In our tests in r²SCAN, a cell about twice as large moved 35 shifts at 16 charged defects by a mean 0.02 eV (1.5% of their mean size) and at most 0.08, and 12 shifts at 6 neutral ones by a mean 0.04 eV (6%) and at most 0.15, at a deep defect in silicon. A cutoff of 600 eV with harder PAW files for the light elements moved 20 shifts by a mean 0.01 eV (0.7%). Like atoms' core levels in the perfect cells differ by up to 0.04 eV, and mostly by under 0.01, so a shift of under 0.1 eV means little. Searching 61 defects again, with three times the random moves, found a lower state at 7 of their 183 stable charges (4%).", "lines": [{"line": "Ca 2p", "atom": "Ca1", "which": "the defect's own Ca", "neighbours_in_r²SCAN": "6 O at 2.16 to 2.33 Å", "Bader_charge_in_r²SCAN_e": 1.55, "against": "the line of Ca_Ga(-1) in the same crystal", "shift_eV": {"r²SCAN": 0.03, "HSE06": 0.04, "PBEsol": 0.03}, "agreement_between_methods": "The three methods agree that it's within 0.1 eV of zero. They span 0.01 eV.", "parts_in_r²SCAN_eV": {"initial_state": 0.04, "screening": -0.01}, "alignment_and_images_included_in_r²SCAN_eV": 0.08, "reference_sites_in_r²SCAN": [{"neighbours": "6 O at 2.16 to 2.32 Å", "Bader_charge_e": 1.55}]}, {"line": "In 3d", "atom": "In2", "which": "the defect's own In", "neighbours_in_r²SCAN": "6 O at 2.08 to 2.22 Å", "Bader_charge_in_r²SCAN_e": 1.97, "against": "the line of In_Ga(0) in the same crystal", "shift_eV": {"r²SCAN": -0.41, "HSE06": -0.42, "PBEsol": -0.4}, "agreement_between_methods": "The three methods agree on the sign. They span 0.02 eV, or 5% of their mean size.", "parts_in_r²SCAN_eV": {"initial_state": -0.41, "screening": 0.0}, "alignment_and_images_included_in_r²SCAN_eV": -0.28, "reference_sites_in_r²SCAN": [{"neighbours": "6 O at 2.07 to 2.20 Å", "Bader_charge_e": 1.97}]}, {"line": "O 1s", "atom": "O8", "which": "the O whose bonds the defect changes most, or one of several such, which is on or near a site of its own, 2.2 Å from the nearest part of the defect", "neighbours_in_r²SCAN": "2 Ga at 1.83 to 2.00 Å, 1 In at 2.17 Å and 1 Ca at 2.27 Å", "Bader_charge_in_r²SCAN_e": -1.33, "against": "the line of O on the same kind of site in the perfect crystal", "shift_eV": {"r²SCAN": -0.81, "HSE06": -0.81, "PBEsol": -0.8}, "shift_from_the_mean_line_of_all_its_sites_eV": {"r²SCAN": -0.71, "HSE06": -0.71, "PBEsol": -0.69}, "agreement_between_methods": "The three methods agree on the sign. They span 0.01 eV, or 1% of their mean size.", "parts_in_r²SCAN_eV": {"initial_state": -0.93, "screening": 0.12}, "alignment_and_images_included_in_r²SCAN_eV": -0.21, "reference_sites_in_r²SCAN": [{"is_this_atom's": true, "share": 0.33, "neighbours": "4 Ga at 1.87 to 2.08 Å", "Bader_charge_e": -1.31, "shift_from_the_mean_eV": 0.1}, {"share": 0.33, "neighbours": "3 Ga at 1.84 to 1.94 Å", "Bader_charge_e": -1.3, "shift_from_the_mean_eV": 0.12}, {"share": 0.33, "neighbours": "3 Ga at 1.84 to 1.94 Å", "Bader_charge_e": -1.3, "shift_from_the_mean_eV": -0.22}]}], "structure_in_r²SCAN": {"shape": "One Ca lies on a 6-fold site of Ga, with 6 O at 2.16 to 2.33 Å. One In lies on a 6-fold site of Ga, with 6 O at 2.08 to 2.22 Å. Those two atoms are 3.23 Å apart. The site of Ga that holds Ca is of kind 2 of 2, which has 6 O at 1.94 to 2.07 Å in the perfect crystal. The site of Ga that holds In is of kind 2 of 2, which has 6 O at 1.94 to 2.07 Å in the perfect crystal.", "largest_force_eV_per_Å": 0.03, "triplet_above_the_closed_shell_at_this_structure_and_k_point_eV": 3.62, "nearest_and_most_shifted_atoms": {"columns": "atom, x, y and z (Å from the defect's middle), Bader charge (e), and initial-state shift (eV; Ca 2p, Ga 2p, In 3d and O 1s) from its own site in the perfect crystal, or for one of the defect's own atoms from its reference", "rows": ["Ca1 -0.879 -0.767 -1.120 +1.55 +0.04", "In2 0.879 0.767 1.120 +1.97 -0.41", "O3 2.930 0.771 1.485 -1.30 -0.46", "O4 0.493 2.455 2.324 -1.30 -0.45", "O5 0.440 -0.911 2.328 -1.30 -0.44", "O6 -1.116 0.963 0.403 -1.32 -0.88", "O7 -3.016 -0.751 -1.403 -1.33 -1.20", "O8 1.212 -0.882 -0.243 -1.33 -0.93", "O9 -0.362 -2.561 -2.292 -1.32 -1.13", "O10 -0.354 1.038 -2.288 -1.33 -1.09", "O11 1.044 2.426 -0.347 -1.31 -0.43", "O12 -0.991 -2.469 0.462 -1.32 -0.84", "Ga13 -0.855 -3.845 -0.998 +2.00 -0.50", "Ga14 0.880 3.861 1.068 +2.00 -0.32", "Ga15 0.897 -2.343 1.091 +2.00 -0.51", "Ga16 -0.886 2.352 -1.032 +2.00 -0.53"]}, "references": {"Ca_Ga(-1)": "One Ca lies on a 6-fold site of Ga, with 6 O at 2.16 to 2.32 Å. The site of Ga that holds Ca is of kind 2 of 2, which has 6 O at 1.94 to 2.07 Å in the perfect crystal.", "In_Ga(0)": "One In lies on a 6-fold site of Ga, with 6 O at 2.07 to 2.20 Å. The site of Ga that holds In is of kind 2 of 2, which has 6 O at 1.94 to 2.07 Å in the perfect crystal."}, "primitive_cell_Å": ["0.0000 3.0398 0.0000", "-1.3888 0.0000 5.6410", "6.1283 -1.5199 0.0022"], "supercell_matrix": [[-2, -2, -1], [-4, 1, 0], [1, -1, -2]], "nearest_image_Å": 12.6}, "run_times": ["r²SCAN relaxation in VASP, with core levels and a triplet's single point, 3 runs (170 atoms): 1,558 to 2,406 s each on 16 vCPUs (AMD EPYC, Intel Xeon).", "r²SCAN relaxation of the perfect cell in VASP, with core levels (170 atoms): 1,010 s on 16 vCPUs (AMD EPYC).", "r²SCAN single point in VASP, and its Bader charges in critic2, 4 runs (170 atoms): 614 to 747 s each on 16 vCPUs (AMD EPYC).", "r²SCAN single points without a core hole and with each, in VASP, from a semilocal warm-up, 4 runs (170 atoms): 704 to 2,138 s each on 16 vCPUs (AMD EPYC).", "HSE06 single point without a core hole, in VASP, from a semilocal warm-up, 4 runs (170 atoms): 2,045 to 2,979 s each on 16 vCPUs (AMD EPYC).", "HSE06 single point with a core hole, in VASP, from a semilocal warm-up, 8 runs (170 atoms): 1,899 to 3,974 s each on 16 vCPUs (AMD EPYC, Intel Xeon).", "PBEsol single points without a core hole and with each, in VASP, from a semilocal warm-up, 4 runs (170 atoms): 655 to 1,160 s each on 16 vCPUs (AMD EPYC, Intel Xeon).", "PBEsol single point without a core hole, in VASP, from a semilocal warm-up (170 atoms): 371 s on 16 vCPUs (AMD EPYC)."]}